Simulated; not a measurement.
{"formula": "RbCuPuS3", "space_group": "Cmcm", "property": "effective masses", "method": {"name": "r²SCAN+rVV10 without spin–orbit coupling or phonons, as the bare bands' conductivity masses, averaged over each edge's carriers at 300 K", "program": "The DFT code and BoltzTraP2 26.3.1", "known_error": "We have no test on magnets or on bands as narrow as its electrons', whose masses depend strongly on the functional, and whose real carriers often hop as small polarons."}, "notes": ["A carrier's mass is the harmonic mean over directions.", "The distance to the next band is the least at one k-point, among the states within 0.1 eV of the edge.", "A density-of-states mass is that of one band with both spins which would hold as many carriers.", "The moments are held in their order, which a real crystal may have lost at 300 K. Another order, even of nearly the same energy, can halve or double a heavy mass.", "Values are capped at 50 mₑ. A heavier mass is only rough, and the interpolation's noise can make it far too light.", "In reality an actinide's 5f bands are much changed by spin–orbit coupling and by correlation, which are left out, so the figures for any edge that is made of them are only a rough guide.", "Coordinates of k are in the reciprocal axes of the conventional cell.", "The remaining notes are on the crystal's structure and ground state.", "A partly filled 5f shell has several states in r²SCAN, and a calculation can end in one that is up to 0.1 eV per atom above the lowest, with another gap and another ranking of the magnetic orders.", "r²SCAN puts the filled 5f levels of plutonium too high and the empty ones too low, so the real gap may be much wider than r²SCAN's.", "r²SCAN+rVV10 can choose the wrong magnetic order, or give one to a crystal that really has none."], "caution": "Some of these results are doubtful; see the notes after them.", "values": {"electron_mass_mₑ": 7.5, "electron_masses_by_direction_mₑ": {"along a": 4.0, "along c": 6.5, "along b": "over 50"}, "electron_density_of_states_mass_mₑ": 6.5, "effective_density_of_conduction_states_at_300_K_per_cm3": 4.2e+20, "conduction_bottom_at": "zone-boundary point k = (0.5, 0.5, 0)", "distance_to_the_next_conduction_band_of_its_spin_eV": 0.0, "distance_to_the_conduction_bottom_of_the_other_spin_eV": 1.31, "hole_mass_mₑ": 2.4, "hole_masses_by_direction_mₑ": {"along c": 1.0, "along a": 5.3, "along b": 16}, "hole_density_of_states_mass_mₑ": 2.4, "effective_density_of_valence_states_at_300_K_per_cm3": 9.6e+19, "valence_top_at": "Γ", "distance_to_the_next_valence_band_of_its_spin_eV": 0.19, "distance_to_the_valence_top_of_the_other_spin_eV": 0.44}, "structure": {"cell": {"a": 3.985, "b": 14.242, "c": 10.271}, "sites": [["Rb", "4c", 0, 0.2587, 0.25], ["Cu", "4c", 0, 0.5359, 0.25], ["Pu", "4a", 0, 0, 0], ["S", "4c", 0, 0.9439, 0.25], ["S", "8f", 0, 0.3801, 0.5605]], "relaxed_in": "r²SCAN+rVV10", "starting_structure": "a calculated one from the Alexandria database"}, "ground_state": {"method": "r²SCAN+rVV10", "program": "dft", "energy_above_hull_meV_per_atom": 0, "magnetic_order": "ferromagnetic", "kind_of_order_is_decided_in_this_method": false}, "notes_on_the_results": {"notes": ["Electrons, whose edge lies at the zone-boundary point k = (0.5, 0.5, 0): 4.05 mₑ along a, 6.51 along c and 580 along b, with a harmonic mean of 7.45. Their density-of-states mass, that of one band with both spins which would hold as many carriers as all their valleys do, is 6.51 mₑ. At the edge's own wavevector, the next band of its spin lies 0.11 eV higher. Among the states within 0.1 eV of the edge, that vertical distance falls to zero. The other spin's edge lies about 1.31 eV higher.", "HSE06 puts the conduction bottom near k = (0.33, 0, 0), so the electrons' masses may differ from these.", "HSE06 puts the valence top at zone-boundary point k = (0, 1, 0), so the holes' masses may differ from these.", "The gap of these bands, 0.26 eV, is well under HSE06's, 1.29, so their edges may be other states than the real ones, or have other shapes.", "The remaining notes are on the crystal's structure and ground state.", "The ground state's moments on plutonium are the spins alone, without the orbital moments that spin–orbit coupling brings. The real moments on plutonium, and their order, may be quite different, or they may vanish.", "The magnetic order is undecided, since the lowest states are too close to rank with confidence."]}, "run_times": {"this_property": ["r²SCAN+rVV10 single point with band energies, 6 runs (12 atoms, 144 k-points, spin-polarised): from 56 s (bands at 1 k-point) to 2.3 min (bands at 265 k-points) on 16 vCPUs (Intel Xeon), summing to 10 min.", "BoltzTraP2, band interpolation and Boltzmann transport (12 atoms, 11 bands, 535 irreducible k-points): 6 s on 4 vCPUs (AMD EPYC).", "Together these used 2.7 vCPU-hours."]}}